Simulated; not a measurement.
{"material": "amorphous Ta₇₄Hf₂₆ oxide", "nominal_atomic_percent": {"Hf": 7.72, "O": 70.33, "Ta": 21.96}, "how_its_cells_were_made": "The learned potential PET-MAD-S 1.6 cooled 6 melts of about 100 atoms (starting temperature 4300 to 4400 K) at 94 to 97 K/ps, with its pressure corrected to DFT's, to 45% of their starting temperature, and then to 300 K in a few ps. VASP, in r²SCAN+rVV10 without spin, then relaxed each glass's atoms and volume at 0 K. Springs kept the hot anions from pairing. So fast a quench leaves more disorder than a real glass has, and the composition may really crystallise or unmix.", "cells": 6, "density": {"method": "The volume that VASP's r²SCAN+rVV10 gave after the learned potential's quench.", "known_error": "It was 4% from the measured density (root mean square) in 45 oxide glasses and dense films.", "g_per_cm3": 8.02}, "thermal_conductivity": {"method": "Calculated by the harmonic theory of Allen and Feldman, in r²SCAN+rVV10 without spin, by our plane-wave PAW DFT code. That relaxed each cell's atoms again at its volume, to 0.003 eV/Å, and found its force constants by perturbation theory, at 500 eV and Γ. They were interpolated to 4×4×4 wavevectors, with the long-ranged forces of the Born charges. A mode's diffusivity sums its couplings to the others by the heat flux, and we gave that sum's delta function a Gaussian's standard deviation of 1.1 to 1.2 meV, which is four spacings of the lower half of the modes. The modes have Bose–Einstein statistics, and the structure is frozen at every temperature. Anharmonicity, the long free paths of sound waves, any electrons' heat and a film's interfaces are left out.", "known_error": "It usually reads low, and it failed its check on films. For about 55 bulk oxide glasses at room temperature, it gave a median 0.8 of the measured value, and 0.65 to 1.1 for eight in ten. About a quarter of those were measured as diffusivities, which we multiplied by our own heat capacities. For 19 oxide and nitride films the median was 0.8 too, but that range was 0.5 to 1.6, and it predicted the changes between one laboratory's films no better than assuming none. In–Zn and In–Ga–Zn oxides read 0.45 to 0.75, and no oxide of Hf or Zr could be checked. Other temperatures are nearly unchecked, and the cold values can be much lower still, as Si₃N₄'s was at 100 K.", "numerical_tests": "In tests on three to fourteen oxide cells each, other k-points, a higher cutoff or HSE06 moved the value at 300 K by under 2%. Twice the atoms moved Al₂O₃'s by 2%, and SiO₂'s by −1 ± 8%. VASP's force constants, with our own sum, agreed within 3% in two cells.", "at_300_k_w_per_m_k": 0.718, "its_standard_error_over_the_cells": 0.009, "by_cell_at_300_k_w_per_m_k": {"1": 0.715, "2": 0.698, "3": 0.702, "4": 0.757, "5": 0.71, "6": 0.727}, "thermal_diffusivity_at_300_k_mm2_per_s": 0.313, "by_temperature_w_per_m_k": {"100 K": 0.369, "150 K": 0.498, "200 K": 0.593, "250 K": 0.665, "300 K": 0.718, "400 K": 0.788, "500 K": 0.829, "600 K": 0.855}}, "minimum_thermal_conductivity": {"method": "Cahill and Pohl's formula, for comparison, with the speeds of sound from Voigt's averages of VASP's r²SCAN+rVV10 elastic constants. For those a learned potential proposed how the ions follow a strain.", "known_error": "For about 75 oxides and nitrides, the value at 300 K was a median 1.0 times the measured one, and 0.7 to 1.6 for eight in ten. Such cells' Young's moduli average about a fifth under the measured ones, so the speeds are probably a tenth low.", "longitudinal_and_transverse_speeds_km_per_s": [4.12, 2.27], "at_300_k_w_per_m_k": 0.79, "at_high_temperature_w_per_m_k": 0.85}, "thermodynamics": {"method": "Our harmonic sums over the same r²SCAN+rVV10 modes of our DFT code, at constant volume.", "known_error": "They weren't checked against measurements. They leave out anharmonicity, expansion, the glass transition and the configurational entropy.", "heat_capacity_j_per_g_k": {"100 K": 0.125, "150 K": 0.182, "200 K": 0.227, "250 K": 0.26, "300 K": 0.286, "400 K": 0.319, "500 K": 0.339, "600 K": 0.352}, "vibrational_entropy_at_300_k_j_per_k_and_mole_of_atoms": 20.4, "zero_point_energy_mev_per_atom": 70.8}, "vibrations": {"method": "Our sums over the same harmonic r²SCAN+rVV10 modes and Allen–Feldman diffusivities of our DFT code, with the cells pooled. A participation ratio is 1 where all atoms share a mode's energy equally.", "known_error": "They weren't checked against measurements. In four cells of various glasses, VASP's wavenumbers agreed within about 5 cm⁻¹ (root mean square). So small a cell describes the lowest band poorly, and overstates a localised mode's participation ratio.", "columns": ["per cent of the modes", "their mean diffusivity in mm²/s", "per cent of the conductivity at 300 K", "their mean participation ratio at Γ", "per cent of the infrared intensity at Γ, by the Born charges of every cell"], "by_wavenumber_per_cm": {"0 to 100": [10.9, 0.499, 23.3, 0.25, 0.8], "100 to 200": [18.5, 0.331, 25.3, 0.33, 4.7], "200 to 300": [15.7, 0.276, 16.6, 0.37, 12.4], "300 to 400": [13.6, 0.28, 13.0, 0.34, 15.9], "400 to 500": [12.6, 0.227, 8.5, 0.27, 14.2], "500 to 600": [7.9, 0.216, 4.3, 0.19, 14.6], "600 to 700": [8.0, 0.267, 4.3, 0.21, 19.7], "700 to 800": [4.7, 0.287, 2.2, 0.21, 10.0], "800 to 900": [4.0, 0.351, 1.8, 0.21, 5.0], "900 to 1000": [3.7, 0.194, 0.7, 0.13, 2.3], "1000 to 1100": [0.4, 0.043, 0.0, 0.04, 0.3]}}, "dielectric_response": {"method": "Perturbation theory in r²SCAN+rVV10 by our DFT code, on a shifted 2×2×2 mesh, with the ions' part from the harmonic modes at Γ. One soft mode can dominate that part in a cell, so these are medians over every cell.", "known_error": "These weren't themselves checked against measurements. In 356 oxide cells both constants were a median 2% above those of a method in VASP, whose static constant erred by about 25% against measured oxides. That one was 1.6 to 1.8 times too high for five of nine films with much La or Zr, and only 0.4 to 0.6 of the four highest measured constants, those of Nb₂O₅, SrTa₂O₆, LaLuO₃ and a bismuth borate.", "electronic_dielectric_constant": 4.32, "static_dielectric_constant": 19.4, "mean_born_charges_e": {"Hf": 5.32, "O": -2.49, "Ta": 6.05}}, "run_times": ["r²SCAN+rVV10 relaxation, perturbation theory with a field and Allen–Feldman sums in our DFT code, 6 runs (98 to 101 atoms): 621 to 783 s each on 16 vCPUs (AMD EPYC)."]}